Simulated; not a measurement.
{"formula": "La8P4S3", "space_group": "C2/m", "property": "relaxed structure and formation energy", "method": {"name": "r²SCAN+rVV10", "program": "dft"}, "notes": ["A learned potential took the relaxation's first steps, and DFT finished it. No distortion of lower symmetry was looked for, except any that an order of spins or orbitals brings, so the crystal may be unstable against one.", "The hull is built from a list of measured and predicted phases of these elements, in the same method. Most of those were relaxed by a learned potential and then loosely by DFT, which in a few left the potential's cell as it was.", "The states at the Fermi level are averaged over about 0.1 eV.", "A label such as La1 counts that element's sites, in the structure's order.", "The formation energy is relative to double hcp La, black P (measured enthalpies usually start from red P or else from white P, which lies higher) and orthorhombic S₈.", "Our list of phases has no other structure of this formula, so none was compared."], "values": {"formation_energy_eV_per_atom": -1.977, "energy_above_hull_meV_per_atom": 34, "cohesive_energy_eV_per_atom": 5.79, "band_gap_eV": 0.0, "states_at_fermi_level_per_eV_per_atom": 0.51, "unenhanced_sommerfeld_coefficient_mJ_per_K2_per_mol_of_atoms": 1.21, "density_g_per_cm3": 5.25, "volume_Å3_per_atom": 28.07, "magnetic_order": "none", "dimensions_of_bonding": 3, "is_polar": false, "nearest_neighbours_Å": {"La–P": 2.92, "La–S": 2.97}, "neighbours": {"La1": "3 P (1 at 2.94 and 2 at 2.97 Å) and 2 S at 2.98 Å [LaP₃S₂ square pyramid]", "La2": "3 P (1 at 2.96 and 2 at 2.98 Å) and 3 S (2 at 2.97 and 1 at 3.00 Å) [LaP₃S₃ octahedron]", "La3": "2 P at 2.92 and 2.95 Å and 3 S (2 at 2.98 and 1 at 2.99 Å) [LaP₂S₃ square pyramid]", "La4": "4 P (1 at 2.95, 1 at 2.97 and 2 at 2.98 Å) and 1 S at 2.99 Å [LaP₄S square pyramid]", "P1 and P2": "6 La at 2.92 to 2.97 Å", "P3": "6 La (2 at 2.97 and 4 at 2.98 Å)", "S1 and S2": "6 La at 2.97 to 3.00 Å"}, "lowest_mixture_of_other_formulas": [{"formula": "La2PS", "space_group": "R-3m", "share_of_atoms": 0.533, "formation_energy_eV_per_atom": -2.199, "structure_is_by_analogy": true}, {"formula": "La3P2S", "space_group": "Immm", "share_of_atoms": 0.4, "formation_energy_eV_per_atom": -2.094, "structure_is_from": "Alexandria"}, {"formula": "La", "share_of_atoms": 0.067}], "energy_above_that_mixture_meV_per_atom": 34}, "structure": {"cell": {"a": 11.875, "b": 11.903, "c": 8.407, "beta": 134.87}, "sites": [["La", "4g", 0, 0.2467, 0], ["La", "4h", 0, 0.2517, 0.5], ["La", "4i", 0.2469, 0, 0.4903], ["La", "4i", 0.2499, 0, 0.0022], ["P", "2a", 0, 0, 0], ["P", "2d", 0, 0.5, 0.5], ["P", "4e", 0.25, 0.25, 0], ["S", "2c", 0, 0, 0.5], ["S", "4f", 0.25, 0.25, 0.5]], "relaxed_in": "r²SCAN+rVV10", "before_relaxation": {"source": "a calculated one from the Alexandria database", "space_group": "C2/m", "cell": {"a": 11.886, "b": 11.914, "c": 8.421, "beta": 134.88}, "sites": [["La", "4g", 0, 0.2459, 0], ["La", "4h", 0, 0.2518, 0.5], ["La", "4i", 0.246, 0, 0.4884], ["La", "4i", 0.2494, 0, 0.0027], ["P", "2a", 0, 0, 0], ["P", "2d", 0, 0.5, 0.5], ["P", "4e", 0.25, 0.25, 0], ["S", "2c", 0, 0, 0.5], ["S", "4f", 0.25, 0.25, 0.5]]}}, "notes_on_the_results": {"notes": ["Through its 2 to 4 P and 1 to 3 S, each La shares edges with 8 to 12 La, and corners with 6 to 9 La (La–P/S–La 91 to 180°).", "The relaxed crystal is itself among the listed phases, one from Alexandria.", "No lower state came from starting with parallel or opposed spins. The first, coarse run had moments, which died in the relaxation."], "on_the_method": {"known_error": "On compounds with a large volume per atom in our tests, it missed measured formation enthalpies by 0.06 eV per atom and volumes by 1.7% on average. Its competing phases and elements may have used any of our builds. Put on one zero, their energies agreed within 0.13 meV per atom in nine of ten, but about one magnetic run in fifty ended in another state."}}, "run_times": {"relaxation_and_ground_state": ["The learned potential PET-MAD, first guess at the structure, which DFT may not use (15 atoms): 23 s on 4 vCPUs (AMD EPYC).", "r²SCAN+rVV10 single point, 13 runs: from 8 s (15 atoms, 72 k-points, light settings) to 69 s (15 atoms, 75 k-points, spin-polarised, light settings) on 16 vCPUs (AMD EPYC), summing to 4.4 min.", "r²SCAN+rVV10 relaxation, 2 runs (15 atoms, 5×5×5 k-mesh, spin-polarised, 4 steps): 33 to 34 s each on 16 vCPUs (AMD EPYC).", "r²SCAN+rVV10 single point with band energies (15 atoms, 5×5×5 k-mesh, bands at 150 k-points): 21 s on 16 vCPUs (AMD EPYC).", "Together these used 95 vCPU-minutes."]}}